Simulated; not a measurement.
{"formula": "Mg4Ir2B3", "space_group": "C2/m", "property": "orbital make-up of the electronic states", "method": {"name": "r²SCAN, with Löwdin's projections of the states", "program": "our DFT code", "known_error": "In our tests on 61 crystals, our DFT code and VASP agreed within 0.05 eV on a centre and 1 point on a share nine times in ten, but another choice of orbitals often changes a share by 10 to 60% of itself, and typically moves a centre by 0.1 eV, or by 0.3 for an early metal's d and 0.7 for a metal's p."}, "notes": ["Our DFT code projects the states on free atoms' orbitals, made orthogonal by Löwdin's method, and our own script averages over energy, so counts and shares are approximate.", "A shell's centre is the mean energy of the middle 80% of its filled states, over all its element's atoms, and its marks are the means around their 10% and 90% points. Its count includes its share of the bonds, so a formally empty shell has one too.", "Energies are from the Fermi level, and states are counted down to −12 eV, or −17 for B 2p. A shell may have gaps between its marks, so its centre is a mean and needn't be a level. Weight in a distant band can pull a mark far out, and the centre too.", "Densities of states are of both spins, and are converged to about 5%, except beside narrow peaks and in dips. Those at the Fermi level are averaged over about 0.1 eV, so beside a steep edge they take in its tail.", "These states are calculated without spin–orbit coupling, which would split Ir 5d."], "caution": "Some of these results are doubtful; see the notes after them.", "values": {"filled_shells": {"Ir 5d": {"electrons_per_atom": 8.2, "centre_eV": -3.54, "lower_mark_eV": -6.0, "upper_mark_eV": -1.7}, "B 2p": {"electrons_per_atom": 3.0, "centre_eV": -4.01, "lower_mark_eV": -7.1, "upper_mark_eV": -1.0}}, "states_at_the_fermi_level_per_eV_per_atom": 0.27, "mean_states_per_eV_per_atom_in_ranges_from_the_fermi_level": {"−1.5 to 0 eV": 0.28, "−0.3 to 0 eV": 0.35, "0 to 0.3 eV": 0.24, "0 to 1.5 eV": 0.22}, "shares_at_the_fermi_level_percent": {"B 2p": 33, "Ir 5d": 24, "the rest": 42}, "states_at_the_fermi_level_per_eV_per_atom_of_its_element": {"Ir 5d": 0.3, "B 2p": 0.27}}, "structure": {"cell": {"a": 8.582, "b": 4.818, "c": 6.863, "beta": 115.49}, "sites": [["Mg", "4i", 0.3029, 0, 0.1417], ["Mg", "4i", 0.3066, 0, 0.6565], ["Ir", "4i", 0.0144, 0, 0.7186], ["B", "2a", 0, 0, 0], ["B", "4h", 0, 0.3246, 0.5]], "relaxed_in": "r²SCAN", "starting_structure": "a calculated one from the Alexandria database"}, "ground_state": {"method": "r²SCAN", "program": "our DFT code", "energy_above_hull_meV_per_atom": 0, "magnetic_order": "none"}, "notes_on_the_results": {"notes": ["Within 1.5 eV of the Fermi level the density of states, per eV and atom and averaged over about 0.1 eV, is highest (0.42) at −0.30 eV. It stays above half of that from −0.88 to +0.28 eV. Within 1.5 eV of the Fermi level it is lowest (0.15) at the upper end of that range.", "The rest of the states lies in shells that aren't named, such as most elements' outer s, or in no orbital, as between the atoms. At the Fermi level it is so large that the named shells are a poor description. Most metals' empty p shells aren't projected on, so their neighbours' counts and shares take in part of that weight."]}, "run_times": {"this_property": ["Our DFT code, r²SCAN single point with density of states (9 atoms, 9×9×9 k-mesh, 16×16×16 k-mesh for the density of states): 37 s on 16 vCPUs (AMD EPYC)."]}}